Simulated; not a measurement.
{"formula": "Na2GaBS4", "space_group": "I-4", "property": "band gap", "method": {"name": "HSE06, without phonons or spin–orbit coupling, but for the values that name the coupling", "program": "dft", "known_error": "In our tests on crystals other than halides to which it gave 4 to 6 eV, HSE06 missed 14 measured band gaps by 0.4 eV on average, nearly always too narrow, and 28 edges of absorption by as much, either way."}, "values": {"band_gap_eV": 4.29, "gap_type": "direct", "valence_top_at": "Γ", "conduction_bottom_at": "Γ", "least_direct_gap_eV": 4.29, "band_gap_with_spin_orbit_eV": 4.29}, "structure": {"cell": {"a": 6.139, "c": 8.336}, "sites": [["Na", "2a", 0, 0, 0], ["Na", "2c", 0, 0.5, 0.25], ["Ga", "2b", 0, 0, 0.5], ["B", "2d", 0, 0.5, 0.75], ["S", "8g", 0.1641, 0.2821, 0.6316]], "relaxed_in": "r²SCAN", "starting_structure": "a calculated one from the Alexandria database"}, "ground_state": {"method": "r²SCAN", "program": "dft", "energy_above_hull_meV_per_atom": 43, "band_gap_eV": 3.78, "magnetic_order": "none"}, "notes_on_the_results": {"notes": ["Spin–orbit coupling doesn't change the gap in r²SCAN on this structure, and so is taken not to change HSE06's."]}, "run_times": {"this_property": ["HSE06 single point with band energies (8 atoms, 3×3×3 k-mesh, bands at 6 k-points): 10 s on 16 vCPUs (Intel Xeon).", "r²SCAN+SOC single point with band energies (8 atoms, 4×4×4 k-mesh, with a search for the band edges over many further k-points): 5 s on 16 vCPUs (AMD EPYC).", "Together these used 4.0 vCPU-minutes.", "Of these, the runs added for a study of the band edges with spin–orbit coupling (methods run: r²SCAN+SOC) used 80 vCPU-seconds.", "A calculation may also rest on runs that weren't added for it."]}}